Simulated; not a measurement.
{"formula": "CeOF2", "space_group": "P4/mmm", "property": "spin–orbit splittings at the band edges", "method": {"name": "r²SCAN with spin–orbit coupling", "program": "dft", "known_error": "In our tests on 11 semiconductors with no atom heavier than tellurium, r²SCAN's split-off energies were typically 5% under the measured ones (in Carrier and Wei, arXiv:cond-mat/0403409), while its gaps are usually too narrow, and its spin splittings have had only one test against measurement (Sakano et al., arXiv:1205.3005)."}, "notes": ["The bands, and so the gap, were made self-consistent with spin–orbit coupling, with no atom moved.", "The crystal has an inversion, which with time reversal keeps every level twofold, so no band's spins are split.", "The remaining notes are on the crystal's structure and ground state.", "The gap of a halide in r²SCAN is typically 25 to 35% too narrow, by our tests."], "values": {"r²SCAN_gap_without_the_coupling_eV": 1.98, "r²SCAN_gap_with_the_coupling_eV": 1.79, "valence_top_at": "Γ", "conduction_bottom_at": "A", "valence_spin_splitting_meV": 0, "valence_spin_splitting_coefficient_α_eV_Å": 0, "conduction_spin_splitting_meV": 0, "conduction_spin_splitting_coefficient_α_eV_Å": 0}, "structure": {"cell": {"a": 4.566, "c": 4.15}, "sites": [["Ce", "1a", 0, 0, 0], ["O", "1b", 0, 0, 0.5], ["F", "2f", 0, 0.5, 0]], "relaxed_in": "r²SCAN", "starting_structure": "a calculated one from the Alexandria database"}, "ground_state": {"method": "r²SCAN", "program": "dft", "energy_above_hull_meV_per_atom": 96, "magnetic_order": "none"}, "notes_on_the_results": {"notes": ["Without the coupling, neither edge is a threefold level that lies clear of the other bands, so no split-off energy is given.", "The remaining notes are on the crystal's structure and ground state.", "Another structure of this formula, one from our own calculations in space group P6_3/mmc, lies 80 meV per atom below the crystal."]}, "run_times": {"this_property": ["r²SCAN+SOC single point with band energies (4 atoms, 96 k-points, with a search for the band edges over many further k-points): 9 s on 4 vCPUs (Intel Xeon)."]}}